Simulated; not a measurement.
{"material": "amorphous Al₂Sr₂O₅ on 4H-SiC", "family": "amorphous insulators on GaN and silicon carbide", "design": {"channel": "4H-SiC", "host": "Sr", "guest": "Al", "share": 0.5, "nitrogen": 0}, "what": "one periodic stack of amorphous Al₂Sr₂O₅ and 4H-SiC(0001), with two interfaces", "formula": "Al24Sr24C120H24O72Si120", "method": "Quenched from the melt with the learned potential PET-MAD, and partly relaxed in r²SCAN with the channel's inner planes held. The barriers use this stack's line-up, HSE06 edges for the channel, and dielectric-dependent PBE0 edges for the vibrating glass. The channel is two mirrored halves, whose backs are capped with hydrogen and face each other across a gap.", "check_against_measurements": {"summary": "Barriers for holes were compared with 18 photoemission values from three groups, mostly of simple oxides on GaN. A change of insulator within one group's values was 0.63 eV off, against 1.03 eV for predicting no change, but among the metal oxides alone it was hardly better than predicting no change. Barriers for electrons failed the same check (1.6 eV off, no better than no change), and oxynitrides, the interface's own dipole and the other properties are unchecked.", "properties": {"barrier for holes": {"bar": "missed, with an error in a change of 0.63 eV, where 0.5 was allowed and predicting no change gives 1.03", "least_change_taken_as_resolved": "0.65 eV"}}, "failed": {"barrier for electrons": "an error in a change of 1.63 eV, against a bar of 0.50 and 1.60 for predicting no change"}}, "known_limit": "Against 12 measured cases on GaN and SiC, ten of this method's conduction edges were within about 0.8 eV, as often high as low. MgO's was about 3 eV too low, and that of an oxide of Al and Ti 1.5 eV too high. So a change in the barrier for electrons between insulators was no better than predicting none.", "caveats": ["By our own rule, a cell is partly crystallised if its cations' strongest Bragg peak is over half a perfect crystal's. Glassy ones have 0.15 to 0.4 of it, and some lie between.", "The hybrid's gaps of these glasses can miss those of real films by about 2 eV either way. Silica's is 9.9 eV against a measured 8.9 (Afanas'ev and Stesmans, 2000), and MgO's barriers on GaN are 2.3 eV for holes and 0.1 for electrons, against a measured 1.2 and 2.8 (Supardan and colleagues, 2019)."], "against_photoemission": "This very pair wasn't compared. In the check's Al₂O₃ on 4H-SiC, the insulator's conduction edge over the channel's valence edge is 0.82 eV below one group's measured value, and the barrier for holes is 0.71 eV above one group's measured value. In the check's Al₂Hf₂O₇ on 4H-SiC, the insulator's conduction edge over the channel's valence edge is 0.24 eV below one group's measured value, and the barrier for holes is 1.01 eV above one group's measured value. This design may miss by another amount.", "quench_ps": 13.8, "partly_crystallised": false, "strongest_bragg_peak_of_the_cations": 0.152, "barriers_ev": {"electrons": 1.692, "holes": 1.315}, "r2scan_gap_at_one_k_point_ev": 0.627, "largest_force_left_ev_angstrom": 0.257, "structure_from_learned_potential": {"lattice_angstrom": [[9.228, 5.328, 0.0], [-9.228, 5.328, 0.0], [0.0, 0.0, 48.971]], "sites_fractional": [["Si", 0.0023, 0.506, 0.5582], ["Si", 0.165, 0.837, 0.5598], ["Si", 0.0061, 0.0088, 0.5615], ["Si", 0.1705, 0.3388, 0.5584], ["Si", 0.3346, 0.6704, 0.5579], ["Si", 0.3336, 0.1712, 0.5597], ["Si", 0.5018, 0.5069, 0.5588], ["Si", 0.6677, 0.8397, 0.5619], ["Si", 0.4951, 0.0015, 0.5618], ["Si", 0.6703, 0.337, 0.5596], ["Si", 0.8344, 0.6716, 0.5618], ["Si", 0.8365, 0.1721, 0.5595], ["C", 0.1671, 0.6712, 0.5462], ["C", 0.3316, 0.0034, 0.5474], ["C", 0.1698, 0.1723, 0.5466], ["C", 0.3356, 0.5045, 0.546], ["C", 0.5015, 0.8384, 0.5474], ["C", 0.5026, 0.3376, 0.5469], ["C", 0.669, 0.6731, 0.5477], ["C", 0.8357, 0.0046, 0.548], ["C", 0.6664, 0.1679, 0.5479], ["C", 0.8353, 0.5046, 0.5474], ["C", 0.9998, 0.8376, 0.5477], ["C", 0.002, 0.3388, 0.5464], ["Si", 0.1664, 0.6675, 0.5077], ["Si", 0.3329, 0.0005, 0.5085], ["Si", 0.167, 0.1671, 0.5082], ["Si", 0.334, 0.5006, 0.5077], ["Si", 0.5009, 0.8347, 0.5086], ["Si", 0.5003, 0.3338, 0.5082], ["Si", 0.6675, 0.6684, 0.5088], ["Si", 0.8335, 0.0003, 0.5089], ["Si", 0.6661, 0.1663, 0.5087], ["Si", 0.8335, 0.501, 0.5083], ["Si", 0.9996, 0.8342, 0.5088], ["Si", 0.0001, 0.334, 0.5078], ["C", 0.1667, 0.5, 0.4954], ["C", 0.3333, 0.8333, 0.4954], ["C", 0.1667, 1.0, 0.4954], ["C", 0.3333, 0.3333, 0.4954], ["C", 0.5, 0.6667, 0.4954], ["C", 0.5, 0.1667, 0.4954], ["C", 0.6667, 0.5, 0.4954], ["C", 0.8333, 0.8333, 0.4954], ["C", 0.6667, 1.0, 0.4954], ["C", 0.8333, 0.3333, 0.4954], ["C", 0.0, 0.6667, 0.4954], ["C", 0.0, 0.1667, 0.4954], ["Si", 0.1667, 0.5, 0.4568], ["Si", 0.3333, 0.8333, 0.4568], ["Si", 0.1667, 1.0, 0.4568], ["Si", 0.3333, 0.3333, 0.4568], ["Si", 0.5, 0.6667, 0.4568], ["Si", 0.5, 0.1667, 0.4568], ["Si", 0.6667, 0.5, 0.4568], ["Si", 0.8333, 0.8333, 0.4568], ["Si", 0.6667, 1.0, 0.4568], ["Si", 0.8333, 0.3333, 0.4568], ["Si", 0.0, 0.6667, 0.4568], ["Si", 0.0, 0.1667, 0.4568], ["C", 0.1667, 0.6667, 0.4439], ["C", 0.3333, 0.0, 0.4439], ["C", 0.1667, 0.1667, 0.4439], ["C", 0.3333, 0.5, 0.4439], ["C", 0.5, 0.8333, 0.4439], ["C", 0.5, 0.3333, 0.4439], ["C", 0.6667, 0.6667, 0.4439], ["C", 0.8333, 0.0, 0.4439], ["C", 0.6667, 0.1667, 0.4439], ["C", 0.8333, 0.5, 0.4439], ["C", 0.0, 0.8333, 0.4439], ["C", 0.0, 0.3333, 0.4439], ["Si", 0.1667, 0.6667, 0.4053], ["Si", 0.3333, 0.0, 0.4053], ["Si", 0.1667, 0.1667, 0.4053], ["Si", 0.3333, 0.5, 0.4053], ["Si", 0.5, 0.8333, 0.4053], ["Si", 0.5, 0.3333, 0.4053], ["Si", 0.6667, 0.6667, 0.4053], ["Si", 0.8333, 0.0, 0.4053], ["Si", 0.6667, 0.1667, 0.4053], ["Si", 0.8333, 0.5, 0.4053], ["Si", 0.0, 0.8333, 0.4053], ["Si", 0.0, 0.3333, 0.4053], ["C", 1.0, 0.5, 0.3926], ["C", 0.1667, 0.8333, 0.3926], ["C", 0.0, 0.0, 0.3926], ["C", 0.1667, 0.3333, 0.3926], ["C", 0.3333, 0.6667, 0.3926], ["C", 0.3333, 0.1667, 0.3926], ["C", 0.5, 0.5, 0.3926], ["C", 0.6667, 0.8333, 0.3926], ["C", 0.5, 1.0, 0.3926], ["C", 0.6667, 0.3333, 0.3926], ["C", 0.8333, 0.6667, 0.3926], ["C", 0.8333, 0.1667, 0.3926], ["Si", 1.0, 0.5, 0.3539], ["Si", 0.1667, 0.8333, 0.3539], ["Si", 0.0, 0.0, 0.3539], ["Si", 0.1667, 0.3333, 0.3539], ["Si", 0.3333, 0.6667, 0.3539], ["Si", 0.3333, 0.1667, 0.3539], ["Si", 0.5, 0.5, 0.3539], ["Si", 0.6667, 0.8333, 0.3539], ["Si", 0.5, 1.0, 0.3539], ["Si", 0.6667, 0.3333, 0.3539], ["Si", 0.8333, 0.6667, 0.3539], ["Si", 0.8333, 0.1667, 0.3539], ["C", 0.1667, 0.6667, 0.3411], ["C", 0.3333, 0.0, 0.3411], ["C", 0.1667, 0.1667, 0.3411], ["C", 0.3333, 0.5, 0.3411], ["C", 0.5, 0.8333, 0.3411], ["C", 0.5, 0.3333, 0.3411], ["C", 0.6667, 0.6667, 0.3411], ["C", 0.8333, 0.0, 0.3411], ["C", 0.6667, 0.1667, 0.3411], ["C", 0.8333, 0.5, 0.3411], ["C", 0.0, 0.8333, 0.3411], ["C", 0.0, 0.3333, 0.3411], ["H", 0.1667, 0.6667, 0.3192], ["H", 0.3333, 0.0, 0.3192], ["H", 0.1667, 0.1667, 0.3192], ["H", 0.3333, 0.5, 0.3192], ["H", 0.5, 0.8333, 0.3192], ["H", 0.5, 0.3333, 0.3192], ["H", 0.6667, 0.6667, 0.3192], ["H", 0.8333, 0.0, 0.3192], ["H", 0.6667, 0.1667, 0.3192], ["H", 0.8333, 0.5, 0.3192], ["H", 0.0, 0.8333, 0.3192], ["H", 0.0, 0.3333, 0.3192], ["Si", 0.0054, 0.5043, 0.9989], ["Si", 0.1654, 0.8344, 0.0016], ["Si", 0.0017, 0.0021, 0.9998], ["Si", 0.1647, 0.3339, 0.0012], ["Si", 0.3337, 0.6696, 0.0018], ["Si", 0.33, 0.1701, 0.9981], ["Si", 0.4972, 0.5038, 0.9988], ["Si", 0.6657, 0.8386, 0.999], ["Si", 0.498, 0.0015, 1.0], ["Si", 0.666, 0.3349, 0.0068], ["Si", 0.8342, 0.6726, 0.9987], ["Si", 0.8346, 0.1691, 0.9988], ["C", 0.1656, 0.6685, 0.014], ["C", 0.3327, 0.0044, 0.0118], ["C", 0.1669, 0.1678, 0.0133], ["C", 0.3332, 0.5016, 0.0135], ["C", 0.5007, 0.8374, 0.0135], ["C", 0.4988, 0.3359, 0.0121], ["C", 0.6658, 0.6694, 0.0112], ["C", 0.8342, 0.0033, 0.0122], ["C", 0.6672, 0.1679, 0.0128], ["C", 0.8349, 0.5033, 0.0112], ["C", 0.9989, 0.8341, 0.0135], ["C", 0.9976, 0.3355, 0.0123], ["Si", 0.1664, 0.6667, 0.0519], ["Si", 0.3329, 0.0008, 0.0512], ["Si", 0.1666, 0.1663, 0.0514], ["Si", 0.3337, 0.5004, 0.0517], ["Si", 0.5003, 0.834, 0.0516], ["Si", 0.4988, 0.3336, 0.0518], ["Si", 0.6664, 0.6678, 0.0507], ["Si", 0.8337, 0.0007, 0.051], ["Si", 0.6669, 0.1661, 0.0521], ["Si", 0.8345, 0.5014, 0.0516], ["Si", 0.9995, 0.8336, 0.0516], ["Si", 0.9996, 0.3335, 0.0512], ["C", 0.1667, 0.5, 0.0642], ["C", 0.3333, 0.8333, 0.0642], ["C", 0.1667, 1.0, 0.0642], ["C", 0.3333, 0.3333, 0.0642], ["C", 0.5, 0.6667, 0.0642], ["C", 0.5, 0.1667, 0.0642], ["C", 0.6667, 0.5, 0.0642], ["C", 0.8333, 0.8333, 0.0642], ["C", 0.6667, 1.0, 0.0642], ["C", 0.8333, 0.3333, 0.0642], ["C", 0.0, 0.6667, 0.0642], ["C", 0.0, 0.1667, 0.0642], ["Si", 0.1667, 0.5, 0.1028], ["Si", 0.3333, 0.8333, 0.1028], ["Si", 0.1667, 1.0, 0.1028], ["Si", 0.3333, 0.3333, 0.1028], ["Si", 0.5, 0.6667, 0.1028], ["Si", 0.5, 0.1667, 0.1028], ["Si", 0.6667, 0.5, 0.1028], ["Si", 0.8333, 0.8333, 0.1028], ["Si", 0.6667, 1.0, 0.1028], ["Si", 0.8333, 0.3333, 0.1028], ["Si", 0.0, 0.6667, 0.1028], ["Si", 0.0, 0.1667, 0.1028], ["C", 0.1667, 0.6667, 0.1157], ["C", 0.3333, 0.0, 0.1157], ["C", 0.1667, 0.1667, 0.1157], ["C", 0.3333, 0.5, 0.1157], ["C", 0.5, 0.8333, 0.1157], ["C", 0.5, 0.3333, 0.1157], ["C", 0.6667, 0.6667, 0.1157], ["C", 0.8333, 0.0, 0.1157], ["C", 0.6667, 0.1667, 0.1157], ["C", 0.8333, 0.5, 0.1157], ["C", 0.0, 0.8333, 0.1157], ["C", 0.0, 0.3333, 0.1157], ["Si", 0.1667, 0.6667, 0.1543], ["Si", 0.3333, 0.0, 0.1543], ["Si", 0.1667, 0.1667, 0.1543], ["Si", 0.3333, 0.5, 0.1543], ["Si", 0.5, 0.8333, 0.1543], ["Si", 0.5, 0.3333, 0.1543], ["Si", 0.6667, 0.6667, 0.1543], ["Si", 0.8333, 0.0, 0.1543], ["Si", 0.6667, 0.1667, 0.1543], ["Si", 0.8333, 0.5, 0.1543], ["Si", 0.0, 0.8333, 0.1543], ["Si", 0.0, 0.3333, 0.1543], ["C", 1.0, 0.5, 0.167], ["C", 0.1667, 0.8333, 0.167], ["C", 0.0, 0.0, 0.167], ["C", 0.1667, 0.3333, 0.167], ["C", 0.3333, 0.6667, 0.167], ["C", 0.3333, 0.1667, 0.167], ["C", 0.5, 0.5, 0.167], ["C", 0.6667, 0.8333, 0.167], ["C", 0.5, 1.0, 0.167], ["C", 0.6667, 0.3333, 0.167], ["C", 0.8333, 0.6667, 0.167], ["C", 0.8333, 0.1667, 0.167], ["Si", 1.0, 0.5, 0.2057], ["Si", 0.1667, 0.8333, 0.2057], ["Si", 0.0, 0.0, 0.2057], ["Si", 0.1667, 0.3333, 0.2057], ["Si", 0.3333, 0.6667, 0.2057], ["Si", 0.3333, 0.1667, 0.2057], ["Si", 0.5, 0.5, 0.2057], ["Si", 0.6667, 0.8333, 0.2057], ["Si", 0.5, 1.0, 0.2057], ["Si", 0.6667, 0.3333, 0.2057], ["Si", 0.8333, 0.6667, 0.2057], ["Si", 0.8333, 0.1667, 0.2057], ["C", 0.1667, 0.6667, 0.2185], ["C", 0.3333, 0.0, 0.2185], ["C", 0.1667, 0.1667, 0.2185], ["C", 0.3333, 0.5, 0.2185], ["C", 0.5, 0.8333, 0.2185], ["C", 0.5, 0.3333, 0.2185], ["C", 0.6667, 0.6667, 0.2185], ["C", 0.8333, 0.0, 0.2185], ["C", 0.6667, 0.1667, 0.2185], ["C", 0.8333, 0.5, 0.2185], ["C", 0.0, 0.8333, 0.2185], ["C", 0.0, 0.3333, 0.2185], ["H", 0.1667, 0.6667, 0.2404], ["H", 0.3333, 0.0, 0.2404], ["H", 0.1667, 0.1667, 0.2404], ["H", 0.3333, 0.5, 0.2404], ["H", 0.5, 0.8333, 0.2404], ["H", 0.5, 0.3333, 0.2404], ["H", 0.6667, 0.6667, 0.2404], ["H", 0.8333, 0.0, 0.2404], ["H", 0.6667, 0.1667, 0.2404], ["H", 0.8333, 0.5, 0.2404], ["H", 0.0, 0.8333, 0.2404], ["H", 0.0, 0.3333, 0.2404], ["O", 0.834, 0.6674, 0.5948], ["O", 0.6063, 0.8699, 0.6584], ["O", 0.5433, 0.5457, 0.8395], ["O", 0.957, 0.4777, 0.7364], ["O", 0.6783, 0.4222, 0.6813], ["O", 0.0575, 0.8911, 0.807], ["O", 0.6826, 0.5534, 0.7822], ["O", 0.8183, 0.1619, 0.9653], ["O", 0.1248, 0.8269, 0.7569], ["Sr", 0.4722, 0.6832, 0.9274], ["Al", 0.1813, 0.6795, 0.9514], ["O", 0.5012, 0.3529, 0.6384], ["Sr", 0.9501, 0.6245, 0.7878], ["O", 0.2498, 0.7127, 0.9193], ["O", 0.6481, 0.6375, 0.657], ["Al", 0.3156, 0.3406, 0.9507], ["O", 0.3319, 0.1913, 0.965], ["Al", 0.6617, 0.0084, 0.9504], ["Sr", 0.8622, 0.8592, 0.6235], ["O", 0.5125, 0.0132, 0.967], ["O", 0.4797, 0.9993, 0.5946], ["O", 0.8687, 0.3511, 0.8002], ["Al", 0.8621, 0.194, 0.8168], ["Sr", 0.6166, 0.7282, 0.8031], ["Al", 0.1306, 0.6961, 0.6709], ["O", 0.0981, 0.9355, 0.7092], ["O", 0.8561, 0.1978, 0.5932], ["O", 0.9776, 0.525, 0.6798], ["O", 0.0259, 0.5222, 0.9656], ["Al", 0.006, 0.8417, 0.9506], ["O", 0.8766, 0.191, 0.8516], ["Al", 0.6766, 0.7852, 0.6783], ["O", 0.738, 0.8477, 0.8489], ["Sr", 0.3079, 0.0031, 0.6312], ["Al", 0.0405, 0.9211, 0.6757], ["O", 0.1261, 0.6476, 0.8246], ["O", 0.0096, 0.9895, 0.9669], ["O", 0.0269, 0.2943, 0.6962], ["Al", 0.5425, 0.457, 0.6688], ["O", 0.7638, 0.5591, 0.7283], ["O", 0.2796, 0.3969, 0.9204], ["O", 0.4942, 0.4965, 0.5926], ["Al", 0.0094, 0.1795, 0.767], ["O", 0.8654, 0.8887, 0.6802], ["O", 0.5126, 0.0926, 0.6648], ["Sr", 0.3898, 0.5537, 0.7331], ["O", 0.6093, 0.7645, 0.7119], ["O", 0.5744, 0.2145, 0.8444], ["O", 0.0272, 0.8141, 0.9176], ["Al", 0.5098, 0.3474, 0.6036], ["O", 0.3191, 0.6626, 0.5913], ["Al", 0.4161, 0.1368, 0.8647], ["O", 0.8321, 0.6354, 0.8651], ["O", 0.3248, 0.6758, 0.9691], ["Sr", 0.8514, 0.8202, 0.7304], ["O", 0.0671, 0.3713, 0.64], ["Sr", 0.391, 0.3936, 0.8789], ["Sr", 0.2368, 0.2866, 0.6354], ["Al", 0.4337, 0.1737, 0.7527], ["O", 0.9272, 0.4621, 0.8993], ["O", 0.798, 0.287, 0.6504], ["O", 0.1266, 0.3375, 0.7482], ["O", 0.4008, 0.6342, 0.7782], ["Sr", 0.8233, 0.4049, 0.8541], ["Sr", 0.0177, 0.3471, 0.9266], ["Al", 0.1304, 0.9731, 0.7759], ["O", 0.452, 0.2193, 0.8972], ["O", 0.0179, 0.5102, 0.5945], ["O", 0.6581, 0.8537, 0.966], ["O", 0.2897, 0.1747, 0.8478], ["Al", 0.9629, 0.3537, 0.6691], ["O", 0.348, 0.1895, 0.5938], ["Al", 0.2104, 0.8806, 0.7247], ["Sr", 0.1779, 0.4894, 0.7985], ["Sr", 0.4709, 0.6699, 0.627], ["O", 0.3858, 0.0341, 0.7297], ["O", 0.8518, 0.6857, 0.9656], ["O", 0.2406, 0.7768, 0.6999], ["Sr", 0.8189, 0.522, 0.634], ["O", 0.7656, 0.2715, 0.7051], ["Al", 0.639, 0.4498, 0.7529], ["O", 0.1635, 0.346, 0.5917], ["Al", 0.8373, 0.4685, 0.709], ["O", 0.3169, 0.1059, 0.7809], ["Al", 0.9671, 0.3241, 0.7282], ["O", 0.0278, 0.0337, 0.7577], ["O", 0.1586, 0.0812, 0.66], ["Al", 0.6871, 0.6717, 0.8617], ["O", 0.8523, 0.1792, 0.7522], ["Sr", 0.6637, 0.058, 0.626], ["O", 0.6653, 0.3447, 0.5935], ["O", 0.6652, 0.8444, 0.5954], ["Al", 0.1804, 0.6767, 0.6069], ["Al", 0.0133, 0.3452, 0.6063], ["O", 0.4525, 0.3446, 0.7427], ["O", 0.018, 0.1977, 0.8026], ["Al", 0.6616, 0.2513, 0.6749], ["Sr", 0.7851, 0.5706, 0.9141], ["O", 0.6029, 0.6269, 0.8948], ["Sr", 0.4866, 0.3311, 0.8127], ["O", 0.0247, 0.0243, 0.594], ["O", 0.6215, 0.2691, 0.7639], ["O", 0.2285, 0.7001, 0.6413], ["Sr", 0.2918, 0.8979, 0.8179], ["O", 0.3798, 0.4213, 0.6829], ["O", 0.613, 0.9785, 0.917], ["O", 0.038, 0.7812, 0.6566], ["O", 0.1639, 0.8195, 0.5936], ["O", 0.1582, 0.8247, 0.9673], ["Sr", 0.0135, 0.026, 0.8411], ["Sr", 0.6404, 0.0018, 0.8667], ["Sr", 0.2032, 0.2127, 0.7078], ["Sr", 0.3732, 0.0025, 0.922], ["O", 0.1635, 0.3277, 0.9685], ["O", 0.699, 0.0717, 0.7994], ["Sr", 0.5148, 0.9388, 0.7003], ["Al", 0.7456, 0.2166, 0.7758], ["O", 0.4775, 0.4905, 0.9658], ["Sr", 0.1025, 0.7098, 0.879], ["O", 0.3522, 0.9473, 0.8679]]}, "structure_after_r2scan": {"lattice_angstrom": [[9.228, 5.328, 0.0], [-9.228, 5.328, 0.0], [0.0, 0.0, 48.971]], "sites_fractional": [["Si", 0.0007, 0.5008, 0.5583], ["Si", 0.1651, 0.8327, 0.5602], ["Si", 0.0016, 0.0032, 0.5616], ["Si", 0.1689, 0.335, 0.5578], ["Si", 0.3343, 0.6672, 0.5578], ["Si", 0.3305, 0.1638, 0.5582], ["Si", 0.4999, 0.5005, 0.5587], ["Si", 0.6653, 0.8326, 0.5618], ["Si", 0.4966, 0.9983, 0.5615], ["Si", 0.667, 0.3323, 0.5598], ["Si", 0.8329, 0.6647, 0.5619], ["Si", 0.8343, 0.168, 0.5595], ["C", 0.1656, 0.6669, 0.5463], ["C", 0.3312, 0.9977, 0.547], ["C", 0.1662, 0.1668, 0.5464], ["C", 0.3349, 0.5011, 0.5458], ["C", 0.5009, 0.8346, 0.5472], ["C", 0.5002, 0.3324, 0.5464], ["C", 0.6678, 0.6673, 0.5477], ["C", 0.833, 0.0001, 0.5481], ["C", 0.6657, 0.1654, 0.5477], ["C", 0.8336, 0.4992, 0.5475], ["C", 0.999, 0.8336, 0.5482], ["C", 0.0003, 0.3346, 0.5461], ["Si", 0.1661, 0.6668, 0.5079], ["Si", 0.3327, 0.9991, 0.5084], ["Si", 0.1661, 0.166, 0.5081], ["Si", 0.334, 0.5003, 0.5077], ["Si", 0.5008, 0.8341, 0.5087], ["Si", 0.5002, 0.3332, 0.5081], ["Si", 0.6673, 0.6673, 0.5089], ["Si", 0.8329, 0.9995, 0.509], ["Si", 0.6661, 0.1659, 0.5087], ["Si", 0.8333, 0.4999, 0.5085], ["Si", 0.9996, 0.8335, 0.5091], ["Si", 0.9996, 0.3335, 0.5078], ["C", 0.1667, 0.5, 0.4954], ["C", 0.3333, 0.8333, 0.4954], ["C", 0.1667, 1.0, 0.4954], ["C", 0.3333, 0.3333, 0.4954], ["C", 0.5, 0.6667, 0.4954], ["C", 0.5, 0.1667, 0.4954], ["C", 0.6667, 0.5, 0.4954], ["C", 0.8333, 0.8333, 0.4954], ["C", 0.6667, 1.0, 0.4954], ["C", 0.8333, 0.3333, 0.4954], ["C", 0.0, 0.6667, 0.4954], ["C", 0.0, 0.1667, 0.4954], ["Si", 0.1667, 0.5, 0.4568], ["Si", 0.3333, 0.8333, 0.4568], ["Si", 0.1667, 1.0, 0.4568], ["Si", 0.3333, 0.3333, 0.4568], ["Si", 0.5, 0.6667, 0.4568], ["Si", 0.5, 0.1667, 0.4568], ["Si", 0.6667, 0.5, 0.4568], ["Si", 0.8333, 0.8333, 0.4568], ["Si", 0.6667, 1.0, 0.4568], ["Si", 0.8333, 0.3333, 0.4568], ["Si", 0.0, 0.6667, 0.4568], ["Si", 0.0, 0.1667, 0.4568], ["C", 0.1667, 0.6667, 0.4439], ["C", 0.3333, 0.0, 0.4439], ["C", 0.1667, 0.1667, 0.4439], ["C", 0.3333, 0.5, 0.4439], ["C", 0.5, 0.8333, 0.4439], ["C", 0.5, 0.3333, 0.4439], ["C", 0.6667, 0.6667, 0.4439], ["C", 0.8333, 0.0, 0.4439], ["C", 0.6667, 0.1667, 0.4439], ["C", 0.8333, 0.5, 0.4439], ["C", 0.0, 0.8333, 0.4439], ["C", 0.0, 0.3333, 0.4439], ["Si", 0.1667, 0.6667, 0.4053], ["Si", 0.3333, 0.0, 0.4053], ["Si", 0.1667, 0.1667, 0.4053], ["Si", 0.3333, 0.5, 0.4053], ["Si", 0.5, 0.8333, 0.4053], ["Si", 0.5, 0.3333, 0.4053], ["Si", 0.6667, 0.6667, 0.4053], ["Si", 0.8333, 0.0, 0.4053], ["Si", 0.6667, 0.1667, 0.4053], ["Si", 0.8333, 0.5, 0.4053], ["Si", 0.0, 0.8333, 0.4053], ["Si", 0.0, 0.3333, 0.4053], ["C", 1.0, 0.5, 0.3926], ["C", 0.1667, 0.8333, 0.3926], ["C", 0.0, 0.0, 0.3926], ["C", 0.1667, 0.3333, 0.3926], ["C", 0.3333, 0.6667, 0.3926], ["C", 0.3333, 0.1667, 0.3926], ["C", 0.5, 0.5, 0.3926], ["C", 0.6667, 0.8333, 0.3926], ["C", 0.5, 1.0, 0.3926], ["C", 0.6667, 0.3333, 0.3926], ["C", 0.8333, 0.6667, 0.3926], ["C", 0.8333, 0.1667, 0.3926], ["Si", 1.0, 0.5, 0.3539], ["Si", 0.1667, 0.8333, 0.3539], ["Si", 0.0, 0.0, 0.3539], ["Si", 0.1667, 0.3333, 0.3539], ["Si", 0.3333, 0.6667, 0.3539], ["Si", 0.3333, 0.1667, 0.3539], ["Si", 0.5, 0.5, 0.3539], ["Si", 0.6667, 0.8333, 0.3539], ["Si", 0.5, 1.0, 0.3539], ["Si", 0.6667, 0.3333, 0.3539], ["Si", 0.8333, 0.6667, 0.3539], ["Si", 0.8333, 0.1667, 0.3539], ["C", 0.1667, 0.6667, 0.3411], ["C", 0.3333, 0.0, 0.3411], ["C", 0.1667, 0.1667, 0.3411], ["C", 0.3333, 0.5, 0.3411], ["C", 0.5, 0.8333, 0.3411], ["C", 0.5, 0.3333, 0.3411], ["C", 0.6667, 0.6667, 0.3411], ["C", 0.8333, 0.0, 0.3411], ["C", 0.6667, 0.1667, 0.3411], ["C", 0.8333, 0.5, 0.3411], ["C", 0.0, 0.8333, 0.3411], ["C", 0.0, 0.3333, 0.3411], ["H", 0.1667, 0.6667, 0.3192], ["H", 0.3333, 0.0, 0.3192], ["H", 0.1667, 0.1667, 0.3192], ["H", 0.3333, 0.5, 0.3192], ["H", 0.5, 0.8333, 0.3192], ["H", 0.5, 0.3333, 0.3192], ["H", 0.6667, 0.6667, 0.3192], ["H", 0.8333, 0.0, 0.3192], ["H", 0.6667, 0.1667, 0.3192], ["H", 0.8333, 0.5, 0.3192], ["H", 0.0, 0.8333, 0.3192], ["H", 0.0, 0.3333, 0.3192], ["Si", 0.0054, 0.5006, 0.9987], ["Si", 0.1665, 0.8308, 0.0009], ["Si", 0.0026, 0.9987, 0.999], ["Si", 0.1658, 0.3314, 0.0009], ["Si", 0.3347, 0.6669, 0.0013], ["Si", 0.3312, 0.1663, 0.9983], ["Si", 0.4982, 0.5009, 0.999], ["Si", 0.6662, 0.834, 0.9991], ["Si", 0.4986, 0.998, 0.9992], ["Si", 0.6664, 0.3324, 0.0066], ["Si", 0.8348, 0.6695, 0.9985], ["Si", 0.8343, 0.1646, 0.9982], ["C", 0.1665, 0.6657, 0.0136], ["C", 0.3334, 0.0006, 0.0115], ["C", 0.1669, 0.165, 0.013], ["C", 0.3336, 0.4993, 0.0134], ["C", 0.5013, 0.8345, 0.0133], ["C", 0.4993, 0.3332, 0.0124], ["C", 0.6667, 0.6663, 0.0113], ["C", 0.8351, 0.0, 0.0119], ["C", 0.6672, 0.1653, 0.0124], ["C", 0.8356, 0.5008, 0.0112], ["C", 0.0004, 0.8318, 0.0131], ["C", 0.9978, 0.3319, 0.0119], ["Si", 0.1666, 0.6662, 0.0516], ["Si", 0.3328, 0.9999, 0.0509], ["Si", 0.1663, 0.1656, 0.0512], ["Si", 0.3337, 0.5003, 0.0515], ["Si", 0.5001, 0.8334, 0.0513], ["Si", 0.4989, 0.3331, 0.0518], ["Si", 0.6665, 0.6672, 0.0507], ["Si", 0.8342, 0.0003, 0.0507], ["Si", 0.6668, 0.1656, 0.0518], ["Si", 0.8345, 0.5009, 0.0516], ["Si", 0.9999, 0.8334, 0.0513], ["Si", 0.9996, 0.3328, 0.0509], ["C", 0.1667, 0.5, 0.0642], ["C", 0.3333, 0.8333, 0.0642], ["C", 0.1667, 1.0, 0.0642], ["C", 0.3333, 0.3333, 0.0642], ["C", 0.5, 0.6667, 0.0642], ["C", 0.5, 0.1667, 0.0642], ["C", 0.6667, 0.5, 0.0642], ["C", 0.8333, 0.8333, 0.0642], ["C", 0.6667, 1.0, 0.0642], ["C", 0.8333, 0.3333, 0.0642], ["C", 0.0, 0.6667, 0.0642], ["C", 0.0, 0.1667, 0.0642], ["Si", 0.1667, 0.5, 0.1028], ["Si", 0.3333, 0.8333, 0.1028], ["Si", 0.1667, 1.0, 0.1028], ["Si", 0.3333, 0.3333, 0.1028], ["Si", 0.5, 0.6667, 0.1028], ["Si", 0.5, 0.1667, 0.1028], ["Si", 0.6667, 0.5, 0.1028], ["Si", 0.8333, 0.8333, 0.1028], ["Si", 0.6667, 1.0, 0.1028], ["Si", 0.8333, 0.3333, 0.1028], ["Si", 0.0, 0.6667, 0.1028], ["Si", 0.0, 0.1667, 0.1028], ["C", 0.1667, 0.6667, 0.1157], ["C", 0.3333, 0.0, 0.1157], ["C", 0.1667, 0.1667, 0.1157], ["C", 0.3333, 0.5, 0.1157], ["C", 0.5, 0.8333, 0.1157], ["C", 0.5, 0.3333, 0.1157], ["C", 0.6667, 0.6667, 0.1157], ["C", 0.8333, 0.0, 0.1157], ["C", 0.6667, 0.1667, 0.1157], ["C", 0.8333, 0.5, 0.1157], ["C", 0.0, 0.8333, 0.1157], ["C", 0.0, 0.3333, 0.1157], ["Si", 0.1667, 0.6667, 0.1543], ["Si", 0.3333, 0.0, 0.1543], ["Si", 0.1667, 0.1667, 0.1543], ["Si", 0.3333, 0.5, 0.1543], ["Si", 0.5, 0.8333, 0.1543], ["Si", 0.5, 0.3333, 0.1543], ["Si", 0.6667, 0.6667, 0.1543], ["Si", 0.8333, 0.0, 0.1543], ["Si", 0.6667, 0.1667, 0.1543], ["Si", 0.8333, 0.5, 0.1543], ["Si", 0.0, 0.8333, 0.1543], ["Si", 0.0, 0.3333, 0.1543], ["C", 1.0, 0.5, 0.167], ["C", 0.1667, 0.8333, 0.167], ["C", 0.0, 0.0, 0.167], ["C", 0.1667, 0.3333, 0.167], ["C", 0.3333, 0.6667, 0.167], ["C", 0.3333, 0.1667, 0.167], ["C", 0.5, 0.5, 0.167], ["C", 0.6667, 0.8333, 0.167], ["C", 0.5, 1.0, 0.167], ["C", 0.6667, 0.3333, 0.167], ["C", 0.8333, 0.6667, 0.167], ["C", 0.8333, 0.1667, 0.167], ["Si", 1.0, 0.5, 0.2057], ["Si", 0.1667, 0.8333, 0.2057], ["Si", 0.0, 0.0, 0.2057], ["Si", 0.1667, 0.3333, 0.2057], ["Si", 0.3333, 0.6667, 0.2057], ["Si", 0.3333, 0.1667, 0.2057], ["Si", 0.5, 0.5, 0.2057], ["Si", 0.6667, 0.8333, 0.2057], ["Si", 0.5, 1.0, 0.2057], ["Si", 0.6667, 0.3333, 0.2057], ["Si", 0.8333, 0.6667, 0.2057], ["Si", 0.8333, 0.1667, 0.2057], ["C", 0.1667, 0.6667, 0.2185], ["C", 0.3333, 0.0, 0.2185], ["C", 0.1667, 0.1667, 0.2185], ["C", 0.3333, 0.5, 0.2185], ["C", 0.5, 0.8333, 0.2185], ["C", 0.5, 0.3333, 0.2185], ["C", 0.6667, 0.6667, 0.2185], ["C", 0.8333, 0.0, 0.2185], ["C", 0.6667, 0.1667, 0.2185], ["C", 0.8333, 0.5, 0.2185], ["C", 0.0, 0.8333, 0.2185], ["C", 0.0, 0.3333, 0.2185], ["H", 0.1667, 0.6667, 0.2404], ["H", 0.3333, 0.0, 0.2404], ["H", 0.1667, 0.1667, 0.2404], ["H", 0.3333, 0.5, 0.2404], ["H", 0.5, 0.8333, 0.2404], ["H", 0.5, 0.3333, 0.2404], ["H", 0.6667, 0.6667, 0.2404], ["H", 0.8333, 0.0, 0.2404], ["H", 0.6667, 0.1667, 0.2404], ["H", 0.8333, 0.5, 0.2404], ["H", 0.0, 0.8333, 0.2404], ["H", 0.0, 0.3333, 0.2404], ["O", 0.8332, 0.6531, 0.5948], ["O", 0.6038, 0.8289, 0.6583], ["O", 0.541, 0.5027, 0.8384], ["O", 0.9993, 0.4188, 0.7381], ["O", 0.6527, 0.3735, 0.6775], ["O", 0.0756, 0.8479, 0.8117], ["O", 0.6775, 0.516, 0.7807], ["O", 0.8164, 0.1521, 0.9646], ["O", 0.1207, 0.7739, 0.7582], ["Sr", 0.4763, 0.6613, 0.9273], ["Al", 0.181, 0.6688, 0.9508], ["O", 0.4498, 0.3007, 0.6375], ["Sr", 0.9114, 0.5842, 0.8088], ["O", 0.2461, 0.6887, 0.9184], ["O", 0.6259, 0.5872, 0.6548], ["Al", 0.3191, 0.3328, 0.9514], ["O", 0.336, 0.1863, 0.9652], ["Al", 0.6603, 0.9944, 0.9501], ["Sr", 0.8511, 0.8313, 0.6239], ["O", 0.5139, 0.0053, 0.9661], ["O", 0.4885, 0.9981, 0.5944], ["O", 0.853, 0.3031, 0.8018], ["Al", 0.8531, 0.1558, 0.8201], ["Sr", 0.6017, 0.6841, 0.8006], ["Al", 0.1289, 0.6536, 0.6714], ["O", 0.0847, 0.8822, 0.7101], ["O", 0.8526, 0.1932, 0.5931], ["O", 0.9897, 0.4805, 0.6828], ["O", 0.0248, 0.5146, 0.9653], ["Al", 0.0084, 0.8351, 0.9502], ["O", 0.8456, 0.1461, 0.8551], ["Al", 0.6639, 0.7322, 0.6779], ["O", 0.7426, 0.8028, 0.8455], ["Sr", 0.3297, 0.9967, 0.6323], ["Al", 0.0261, 0.8625, 0.6762], ["O", 0.1378, 0.6082, 0.8257], ["O", 0.0119, 0.9842, 0.9661], ["O", 0.0066, 0.2206, 0.6947], ["Al", 0.5165, 0.4071, 0.6676], ["O", 0.7832, 0.4998, 0.7298], ["O", 0.2898, 0.3786, 0.9196], ["O", 0.4896, 0.4831, 0.5922], ["Al", 0.9845, 0.1043, 0.7703], ["O", 0.8516, 0.829, 0.68], ["O", 0.5185, 0.0567, 0.6663], ["Sr", 0.3877, 0.4963, 0.732], ["O", 0.5996, 0.7083, 0.7116], ["O", 0.5305, 0.1464, 0.8339], ["O", 0.024, 0.7994, 0.9171], ["Al", 0.4942, 0.3292, 0.6035], ["O", 0.3202, 0.661, 0.591], ["Al", 0.4036, 0.0929, 0.86], ["O", 0.8293, 0.5829, 0.8585], ["O", 0.3267, 0.6707, 0.9685], ["Sr", 0.8383, 0.7516, 0.7314], ["O", 0.0659, 0.3412, 0.6399], ["Sr", 0.3982, 0.362, 0.8785], ["Sr", 0.1855, 0.2055, 0.6286], ["Al", 0.4266, 0.1277, 0.7526], ["O", 0.9159, 0.4346, 0.9015], ["O", 0.7981, 0.2525, 0.6518], ["O", 0.1085, 0.2343, 0.7469], ["O", 0.3826, 0.5776, 0.7773], ["Sr", 0.7456, 0.3129, 0.8641], ["Sr", 0.0199, 0.3311, 0.9274], ["Al", 0.1162, 0.9098, 0.7781], ["O", 0.4954, 0.1968, 0.8897], ["O", 0.0178, 0.5027, 0.5947], ["O", 0.6589, 0.843, 0.9659], ["O", 0.2757, 0.1442, 0.8501], ["Al", 0.9623, 0.3093, 0.6696], ["O", 0.3383, 0.1721, 0.5918], ["Al", 0.2028, 0.8336, 0.7258], ["Sr", 0.136, 0.4555, 0.788], ["Sr", 0.4508, 0.6312, 0.6273], ["O", 0.3771, 0.99, 0.7292], ["O", 0.8525, 0.6805, 0.9654], ["O", 0.237, 0.7365, 0.7002], ["Sr", 0.8079, 0.4918, 0.6359], ["O", 0.7708, 0.2383, 0.707], ["Al", 0.6458, 0.3993, 0.7534], ["O", 0.1615, 0.3421, 0.591], ["Al", 0.8804, 0.4279, 0.7147], ["O", 0.2977, 0.0588, 0.779], ["Al", 0.9622, 0.245, 0.7286], ["O", 0.9751, 0.9383, 0.7662], ["O", 0.1402, 0.0203, 0.659], ["Al", 0.6887, 0.6292, 0.8589], ["O", 0.8371, 0.1206, 0.7545], ["Sr", 0.6651, 0.0269, 0.6263], ["O", 0.6552, 0.3361, 0.5936], ["O", 0.6616, 0.8295, 0.5951], ["Al", 0.1792, 0.6692, 0.6071], ["Al", 0.0114, 0.3371, 0.6065], ["O", 0.4583, 0.303, 0.7431], ["O", 0.0074, 0.1566, 0.8051], ["Al", 0.6646, 0.2186, 0.6773], ["Sr", 0.7992, 0.5648, 0.9151], ["O", 0.6144, 0.6053, 0.8929], ["Sr", 0.447, 0.288, 0.8091], ["O", 0.0114, 0.0154, 0.5946], ["O", 0.6125, 0.2146, 0.7649], ["O", 0.2293, 0.6754, 0.6412], ["Sr", 0.3123, 0.8565, 0.8154], ["O", 0.369, 0.3833, 0.686], ["O", 0.6093, 0.9506, 0.9167], ["O", 0.0175, 0.7182, 0.658], ["O", 0.1675, 0.8154, 0.594], ["O", 0.1591, 0.8167, 0.9665], ["Sr", 0.0155, 0.9868, 0.8414], ["Sr", 0.6314, 0.9313, 0.8661], ["Sr", 0.1995, 0.1588, 0.705], ["Sr", 0.3797, 0.9743, 0.9177], ["O", 0.1684, 0.3264, 0.9681], ["O", 0.6931, 0.0196, 0.8024], ["Sr", 0.5082, 0.8917, 0.7003], ["Al", 0.7323, 0.1615, 0.7785], ["O", 0.4801, 0.4853, 0.9658], ["Sr", 0.1001, 0.6626, 0.8755], ["O", 0.3415, 0.9066, 0.8669]]}, "definitions": "The barrier for holes is the channel's valence edge less the insulator's, and that for electrons is the insulator's conduction edge less the channel's. By our own rule, the glass's valence edge passes over one filled level for every 20 anions, which in oxides usually puts it 0.2 to 0.7 eV under the highest, and with nitrogen can put it further. Its conduction edge passes over up to as many empty levels that are spread over fewer than ten atoms.", "run_times": ["r²SCAN and HSE06 on the channel's crystal (8 atoms): 8 s on 16 vCPUs (Intel Xeon).", "melt, quench and vibrations of the glass with PET-MAD, 6 runs (108 atoms): 1,453 to 2,055 s each on 4 vCPUs (AMD EPYC).", "r²SCAN relaxation of the glass in the DFT code, 6 runs (108 atoms): 130 to 742 s each on 16 vCPUs (AMD EPYC).", "levels of the glass in the DFT code, once with HSE06 and twice with dielectric-dependent PBE0, 6 runs (108 atoms): 203 to 327 s each on 16 vCPUs (AMD EPYC).", "melt and quench of the insulator on the channel with PET-MAD, 10 runs (288 atoms): 897 to 3,015 s each on 16 vCPUs (AMD EPYC, Intel Xeon).", "r²SCAN relaxation of the stack in the DFT code, 10 runs (384 atoms): 194 to 441 s each on 16 vCPUs (AMD EPYC, Intel Xeon)."]}